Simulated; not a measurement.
{"formula": "Zr2Rh5InB2", "space_group": "P4/mbm", "property": "relaxed structure and formation energy", "method": {"name": "r²SCAN", "program": "dft", "known_error": "On alloys and other crystals with few anions or none in our tests, it missed measured formation enthalpies by 0.05 eV per atom and volumes by 1.5% on average. Its competing phases and elements may have used any of our builds. Put on one zero, their energies agreed within 0.13 meV per atom in nine of ten, but about one magnetic run in fifty ended in another state."}, "notes": ["A learned potential took the relaxation's first steps, and DFT finished it. No distortion of lower symmetry was looked for, except any that an order of spins or orbitals brings, so the crystal may be unstable against one.", "The hull is built from a list of measured and predicted phases of these elements, in the same method. Most of those were relaxed by a learned potential and then loosely by DFT, which in a few left the potential's cell as it was.", "In our tests the cohesive energies of 22 transition metals missed by 0.4 eV per atom on average, and a compound carries its elements' errors in proportion.", "The states at the Fermi level are averaged over about 0.1 eV.", "A label such as Rh1 counts that element's sites, in the structure's order.", "Our list of phases has no other structure of this formula, so none was compared."], "structure": {"cell": {"a": 9.333, "c": 3.23}, "sites": [["Zr", "4g", 0.1754, 0.6754, 0], ["Rh", "2c", 0, 0.5, 0.5], ["Rh", "8j", 0.0715, 0.2241, 0.5], ["In", "2a", 0, 0, 0], ["B", "4g", 0.378, 0.878, 0]], "relaxed_in": "r²SCAN", "before_relaxation": {"source": "a calculated one from the Alexandria database", "space_group": "P4/mbm", "cell": {"a": 9.414, "c": 3.249}, "sites": [["Zr", "4g", 0.1755, 0.6755, 0], ["Rh", "2c", 0, 0.5, 0.5], ["Rh", "8j", 0.0711, 0.2241, 0.5], ["In", "2a", 0, 0, 0], ["B", "4g", 0.378, 0.878, 0]]}}, "values": {"formation_energy_eV_per_atom": -0.815, "energy_above_hull_meV_per_atom": 30, "cohesive_energy_eV_per_atom": 6.15, "band_gap_eV": 0.0, "states_at_fermi_level_per_eV_per_atom": 0.41, "unenhanced_sommerfeld_coefficient_mJ_per_K2_per_mol_of_atoms": 0.96, "density_g_per_cm3": 9.84, "volume_Å3_per_atom": 14.07, "magnetic_order": "none", "dimensions_of_bonding": 3, "is_polar": false, "nearest_neighbours_Å": {"Rh–B": 2.21, "Zr–B": 2.67, "Rh–In": 2.73}, "neighbours": {"Zr": "3 B (1 at 2.67 and 2 at 2.82 Å), 10 Rh (2 at 2.82, 4 at 2.90 and 4 at 2.97 Å), 2 Zr at 3.23 Å and 2 In at 3.44 Å", "Rh1": "4 B at 2.28 Å, 4 Rh at 2.66 Å and 4 Zr at 2.82 Å", "Rh2": "2 B at 2.21 Å (94° apart), 4 Rh (1 at 2.66, 1 at 2.70 and 2 at 3.11 Å), 2 In at 2.73 Å and 4 Zr (2 at 2.90 and 2 at 2.97 Å)", "In": "8 Rh at 2.73 Å, 2 In at 3.23 Å and 4 Zr at 3.44 Å", "B": "6 Rh (4 at 2.21 and 2 at 2.28 Å) and 3 Zr (1 at 2.67 and 2 at 2.82 Å)"}, "lowest_mixture_of_other_formulas": [{"formula": "Zr2Rh6B", "space_group": "Fm-3m", "share_of_atoms": 0.6, "formation_energy_eV_per_atom": -0.882, "structure_is_by_analogy": true}, {"formula": "ZrB2", "space_group": "P6/mmm", "share_of_atoms": 0.2, "formation_energy_eV_per_atom": -1.063, "structure_is_from": "the Materials Project"}, {"formula": "RhIn", "space_group": "Pm-3m", "share_of_atoms": 0.2, "formation_energy_eV_per_atom": -0.515, "structure_is_from": "the Materials Project"}], "energy_above_that_mixture_meV_per_atom": 30}, "notes_on_the_results": {"notes": ["The formation energy is relative to ω-Zr (lower in r²SCAN than its usual form), fcc Rh, tetragonal In and α-rhombohedral B.", "No lower state came from starting with parallel or opposed spins."]}, "run_times": {"relaxation_and_ground_state": ["The learned potential PET-MAD, first guess at the structure, which DFT may not use (20 atoms): 17 s on 4 vCPUs (Intel Xeon).", "r²SCAN single point, 5 runs (20 atoms): from 20 s (108 k-points, light settings) to 59 s (108 k-points, spin-polarised, light settings) on 4 vCPUs (Intel Xeon), summing to 3.1 min.", "r²SCAN single point, 6 runs: from 15 s (20 atoms, 324 k-points) to 42 s (40 atoms, 54 k-points, spin-polarised, light settings) on 16 vCPUs (Intel Xeon), summing to 2.7 min.", "r²SCAN relaxation, 2 runs (20 atoms): 23 s (324 k-points, 4 steps) and 28 s (144 k-points, 6 steps) on 16 vCPUs (Intel Xeon).", "r²SCAN single point with band energies (20 atoms, 144 k-points, bands at 108 k-points): 28 s on 16 vCPUs (Intel Xeon).", "Together these used 78 vCPU-minutes."]}}